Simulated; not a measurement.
{"formula": "Ba4Ru3O10", "space_group": "Cmce", "property": "relaxed structure and ground state", "method": {"name": "BLYP", "program": "dft", "in_general": "The crystal is relaxed with density functional theory in a plane-wave PAW code, using BLYP, a GGA functional, with spin. DFT starts from a learned potential's guess (PET-MAD or PET-OMat) where that lies near the starting structure, and from the starting structure too where the guess goes far. A few collinear magnetic orders are tried wherever a moment survives, and the relaxation keeps the starting symmetry unless such an order lowers it. All this is at 0 K, for perfectly ordered crystals, without zero-point energy, spin–orbit coupling, a Hubbard U or long-range dispersion forces."}, "structure": {"cell": {"a": 5.906, "b": 13.472, "c": 13.475}, "sites": [["Ba", "8f", 0, 0.0373, 0.3602], ["Ba", "8f", 0, 0.2402, 0.1112], ["Ru", "4a", 0, 0, 0], ["Ru", "8f", 0, 0.1233, 0.8491], ["O", "8e", 0.25, 0.3797, 0.25], ["O", "8f", 0, 0.0361, 0.1506], ["O", "8f", 0, 0.2313, 0.3504], ["O", "16g", 0.2273, 0.11, 0.9623]], "relaxed_in": "BLYP", "starting_structure": "a calculated one from the Materials Project", "before_relaxation": {"space_group": "Cmce", "cell": {"a": 5.823, "b": 13.325, "c": 13.107}, "sites": [["Ba", "8f", 0, 0.0352, 0.3616], ["Ba", "8f", 0, 0.2403, 0.1118], ["Ru", "4a", 0, 0, 0], ["Ru", "8f", 0, 0.1233, 0.8515], ["O", "8e", 0.25, 0.3796, 0.25], ["O", "8f", 0, 0.034, 0.1518], ["O", "8f", 0, 0.2334, 0.353], ["O", "16g", 0.2308, 0.1099, 0.9651]]}}, "values": {"volume_Å3_per_atom": 15.77, "density_g_per_cm3": 6.27, "formation_energy_eV_per_atom": -2.023, "band_gap_eV": 0.16, "least_direct_gap_eV": 0.2, "magnetic_order": "antiferromagnetic", "net_spin_moment_μB_per_formula_unit": 0.0, "largest_atomic_spin_moment_μB": 0.86}, "notes_on_the_results": {"notes": ["Relaxed Ba₄Ru₃O₁₀: space group Cmce, 34 atoms in the primitive cell, 15.77 Å³ per atom, 6.27 g/cm³", "Neighbours: Ba1 has 10 O at 2.62 to 3.04 Å. Ba2 has 10 O at 2.76 to 3.23 Å [1 more O at 3.53 Å]. Ru1 has 6 O (4 at 2.06 and 2 at 2.09 Å) [RuO₆ octahedron, angles 81 to 99°]. Ru2 has 6 O at 1.96 to 2.15 Å [RuO₆ octahedron, angles 82 to 96°]. O1 has 2 Ru at 1.99 Å (178° apart) and 4 Ba (2 at 2.98 and 2 at 3.04 Å). O2 and O4 have 2 Ru at 2.04 to 2.15 Å (77 to 80° apart) and 4 Ba at 2.76 to 3.04 Å. O3 has 1 Ru at 1.96 Å and 4 Ba (1 at 2.62, 2 at 3.00 and 1 at 3.23 Å). The shortest Ru–Ru distance is 2.63 Å, Ba–Ru 3.52 Å and Ba–Ba 3.90 Å.", "Formation energy: −2.023 eV per atom, from bcc Ba (space group Im-3m), hcp Ru (space group P6_3/mmc) and O₂ molecules.", "Magnetism: antiferromagnetic, with no net moment. Spins are opposed in all of the Ru2–Ru2 pairs at 3.98 Å and in all at 5.25 Å. The spins form alternating (001) layers, 2.7 to 4.1 Å apart. The pairs that O bridges at over 140° are Ru–O–Ru at 3.98 Å (178°), all opposed. The moments within atomic spheres, whose radii are about 0.4 of each atom's shortest bond and so grow with it, are Ru2 ±0.86, O2 ±0.05, O3 ±0.14, O4 ±0.06 μB.", "This is the lowest state found from 19 collinear starts. On the structure relaxed from parallel spins, rougher runs with fewer k-points give the states these energies in meV per magnetic atom, by the share of pairs that are opposed: this order (all of Ru2–Ru2 at 3.97 Å, all at 5.22 Å and all at 6.11 Å), −19.9; half of Ru1–Ru2 at 2.61 Å, none of Ru2–Ru2 at 3.97 Å, all at 5.22 Å and all at 6.11 Å, −1.4; none of Ru2–Ru2 at 3.97 Å, all at 5.22 Å and all at 6.11 Å, −0.6; all of Ru1–Ru2 at 2.61 Å, none of Ru2–Ru2 at 3.97 Å, none at 5.22 Å and none at 6.11 Å, 0. With each relaxed and with the full k-points, this state lies 31 meV per magnetic atom below the state that parallel spins led to. Some spins of a parallel start turned over by themselves, so there is no relaxed parallel state to compare with. One of the rougher runs did end with its spins parallel on Ru1 and Ru2 with the smaller Ru1 opposed, at +1.3 on the list's scale. The list leaves out further states, from +0.5 up. The atoms that count as magnetic here are 2/3 of the Ru.", "Band gap (BLYP): 0.16 eV, indirect, from a point near k = (0.28, 1, 0) to a point near k = (0.4, 0, 0). The least direct gap is 0.20 eV, at a point near k = (0.33, 0, 0). Here k is in the reciprocal axes of the conventional cell."]}, "run_times": {"this_calculation": ["The learned potential PET-MAD, first guess at the structure, which DFT may not use (34 atoms): 12 s on 4 vCPUs (AMD EPYC).", "BLYP single point, 2 runs (34 atoms): 48 s (48 k-points, light settings) and 79 s (24 k-points, spin-polarised) on 4 vCPUs (Intel Xeon).", "BLYP single point, 21 runs (spin-polarised): from 9 s (34 atoms, 48 k-points, light settings) to 2.6 min (34 atoms, 160 k-points) on 16 vCPUs, summing to 12 min.", "BLYP relaxation, 4 runs (spin-polarised): from 54 s (34 atoms, 80 k-points, 9 steps) to 89 s (34 atoms, 80 k-points, 6 steps) on 16 vCPUs (AMD EPYC), summing to 4.7 min.", "BLYP single point with band energies, 2 runs (34 atoms, 80 k-points, spin-polarised): 54 s (bands at 52 k-points) and 1.8 min (bands at 53 k-points) on 16 vCPUs.", "Together these used 5.4 vCPU-hours."]}}